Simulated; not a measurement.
{"property": "XPS core-level shifts at a defect", "host": "monoclinic ZrO₂", "formula": "ZrO2", "space_group": "P2_1/c", "defect": "Ca on a site of Zr next to Ti on a site of Zr", "symbol": "Ca_Zr–Ti_Zr(-2)", "charge": -2, "series": ["Core-level shifts of Ca in monoclinic ZrO₂", "Core-level shifts of Ti in monoclinic ZrO₂", "Core-level shifts of the host's atoms around a guest on a site of Zr next to Ti on a site of Zr in monoclinic ZrO₂"], "method": "Every value is calculated by DFT, and not measured, in the plane-wave PAW program VASP 6.6.1. The cell has 144 sites, on a lattice from r²SCAN in our DFT code, with one mean-value k-point, a cutoff of 410 eV and the PAW files Ca_sv, O, Ti_sv and Zr_sv. The start is the lowest state of this charge in an earlier search of many sites, shapes and spins, in r²SCAN and HSE06. Its relaxation is in the meta-GGA r²SCAN, as a closed shell. That state's bonds, charges and core levels are used to choose at most three atoms, within 5.5 Å of the defect. On that structure, r²SCAN, the screened hybrid HSE06 and the GGA PBEsol give each one's binding energy as the difference of two total energies (ΔSCF), without and with a whole core hole. Its electron leaves the cell, the valence electrons relax, and the atoms and the other core electrons are held. The hole has no spin, and there is no spin–orbit coupling. Such an energy holds a constant of the PAW file, so only its shift is given, from a reference in the same supercell. Our own code aligns each cell with the perfect one by its far atoms' core levels, and takes out the potential of a charged defect's images, as Kumagai and Oba's point charges (Phys. Rev. B 89, 195205) in the crystal's calculated static permittivity. Bader charges are from critic2, with the smooth valence density summed in the whole density's basins, so they can differ from all-electron ones. The warm-ups start from neutral atoms' density, which in a charged cell draws a harmless warning from VASP's mixer (BRMIX).", "definitions": "A positive shift is to a higher binding energy. It's that between two peaks of one sample, with one Fermi level, in the limit of few defects. A defect that moves the Fermi level also moves all the peaks together, which isn't counted. A charged defect's own potential is counted, with no screening by free carriers or by a nearby defect of the other sign. The initial-state part is from the Kohn–Sham core level in the ground state, and the screening part is the rest, which is negative where the electrons screen the hole better than at the reference. The final state is the one that an SCF with a closed shell reached, and there are no satellites, widths or intensities. Few atoms lie beside a dilute defect, so a shift doesn't show that its peak could be seen. A small v is a vacancy.", "lab_check": "This method missed its lab check, whose mark was a mean miss of 25%. On 36 shifts of a host's atom with one or two known bonds changed, r²SCAN's mean miss was 0.63 eV, or 56% of the measured shifts' mean size (59% in HSE06 and 52% in PBEsol). Of the 34 that were measured at 0.3 eV or more, it gave 33 the right sign and 1 almost no shift, but it gave the smaller shift of Si–H in silicon the wrong sign. All are lines of O, C, Si, Ge or As, so no metal's line was checked, and none was measured at a lone defect in a bulk crystal. They are of the same bond at a surface, at an interface or in a film, where its strain, screening and charge differ. Our shift was too large in 13 of the 14 where our defect was charged (mostly O–H), and too small in 15 of the 22 where it was neutral. On 6 shifts between two forms of a guest, mostly in heavily doped or implanted samples, r²SCAN's mean miss was 2.55 eV (89%), with every sign right. Most of that miss is from two shifts in SiO₂ between forms of opposite charge, which it made about 2.5 times too large.", "known_error": "In our tests in r²SCAN, a cell about twice as large moved 35 shifts at 16 charged defects by a mean 0.02 eV (1.5% of their mean size) and at most 0.08, and 12 shifts at 6 neutral ones by a mean 0.04 eV (6%) and at most 0.15, at a deep defect in silicon. A cutoff of 600 eV with harder PAW files for the light elements moved 20 shifts by a mean 0.01 eV (0.7%). Like atoms' core levels in the perfect cells differ by up to 0.04 eV, and mostly by under 0.01, so a shift of under 0.1 eV means little. Searching 61 defects again, with three times the random moves, found a lower state at 7 of their 183 stable charges (4%).", "lines": [{"line": "Ca 2p", "atom": "Ca1", "which": "the defect's own Ca", "neighbours_in_r²SCAN": "7 O at 2.22 to 2.43 Å", "Bader_charge_in_r²SCAN_e": 1.57, "against": "the line of Ca_Zr(-2) in the same crystal", "shift_eV": {"r²SCAN": 0.26, "HSE06": 0.27, "PBEsol": 0.25}, "agreement_between_methods": "The three methods agree on the sign. They span 0.02 eV, or 8% of their mean size.", "parts_in_r²SCAN_eV": {"initial_state": 0.27, "screening": -0.01}, "alignment_and_images_included_in_r²SCAN_eV": -0.03, "reference_sites_in_r²SCAN": [{"neighbours": "7 O at 2.21 to 2.41 Å", "Bader_charge_e": 1.56}]}, {"line": "Ti 2p", "atom": "Ti2", "which": "the defect's own Ti", "neighbours_in_r²SCAN": "7 O at 1.79 to 2.66 Å", "Bader_charge_in_r²SCAN_e": 2.29, "against": "the line of Ti_Zr(0) in the same crystal", "shift_eV": {"r²SCAN": -0.53, "HSE06": -0.57, "PBEsol": -0.51}, "agreement_between_methods": "The three methods agree on the sign. They span 0.06 eV, or 11% of their mean size.", "parts_in_r²SCAN_eV": {"initial_state": -0.74, "screening": 0.21}, "alignment_and_images_included_in_r²SCAN_eV": -0.37, "reference_sites_in_r²SCAN": [{"neighbours": "7 O at 1.88 to 2.33 Å", "Bader_charge_e": 2.31}]}, {"line": "O 1s", "atom": "O3", "which": "the O whose bonds the defect changes most, or one of several such, which is on or near a site of its own, 1.8 Å from the nearest part of the defect", "neighbours_in_r²SCAN": "1 Ti at 1.79 Å, 1 Zr at 2.16 Å and 1 Ca at 2.31 Å", "Bader_charge_in_r²SCAN_e": -1.18, "against": "the line of O on the same kind of site in the perfect crystal", "shift_eV": {"r²SCAN": -0.4, "HSE06": -0.4, "PBEsol": -0.41}, "shift_from_the_mean_line_of_all_its_sites_eV": {"r²SCAN": -0.62, "HSE06": -0.65, "PBEsol": -0.63}, "agreement_between_methods": "The three methods agree on the sign. They span 0.01 eV, or 2% of their mean size.", "parts_in_r²SCAN_eV": {"initial_state": -0.19, "screening": -0.21}, "alignment_and_images_included_in_r²SCAN_eV": -0.42, "reference_sites_in_r²SCAN": [{"share": 0.5, "neighbours": "4 Zr at 2.15 to 2.27 Å", "Bader_charge_e": -1.36, "shift_from_the_mean_eV": 0.22}, {"is_this_atom's": true, "share": 0.5, "neighbours": "3 Zr at 2.05 to 2.16 Å", "Bader_charge_e": -1.3, "shift_from_the_mean_eV": -0.22}]}], "structure_in_r²SCAN": {"shape": "One Ca lies on a 7-fold site of Zr, with 7 O at 2.22 to 2.43 Å. One Ti lies on a 7-fold site of Zr, with 7 O at 1.79 to 2.66 Å. Those two atoms are 3.81 Å apart.", "largest_force_eV_per_Å": 0.03, "triplet_above_the_closed_shell_at_this_structure_and_k_point_eV": 3.87, "nearest_and_most_shifted_atoms": {"columns": "atom, x, y and z (Å from the defect's middle), Bader charge (e), and initial-state shift (eV; Ca 2p, O 1s, Ti 2p and Zr 3d) from its own site in the perfect crystal, or for one of the defect's own atoms from its reference", "rows": ["Ca1 -1.384 1.283 0.250 +1.57 +0.27", "Ti2 1.384 -1.283 -0.250 +2.29 -0.74", "O3 0.537 0.048 0.585 -1.18 -0.19", "O4 -0.173 -2.368 -0.487 -1.25 -0.04", "O5 0.728 -0.615 -2.051 -1.27 -0.11", "O6 2.127 -2.600 1.171 -1.34 -0.30", "O7 2.992 -0.182 -1.095 -1.35 -0.34", "O8 -0.199 2.992 -0.514 -1.29 -0.88", "O9 2.578 -2.822 -1.405 -1.34 -0.34", "O10 -2.163 -0.231 -1.252 -1.35 -0.67", "O11 -0.579 2.058 2.260 -1.30 -0.73", "O12 -2.616 -0.281 1.518 -1.34 -0.54", "O13 -3.089 2.543 1.331 -1.36 -0.73", "O14 -2.636 2.481 -1.458 -1.35 -0.68", "O15 2.820 -0.061 1.627 -1.32 -0.83", "Zr16 -1.021 -1.676 -2.381 +2.65 -0.32", "Zr17 1.472 3.982 -0.183 +2.63 -0.50"]}, "references": {"Ca_Zr(-2)": "One Ca lies on a 7-fold site of Zr, with 7 O at 2.21 to 2.41 Å.", "Ti_Zr(0)": "One Ti lies on a 7-fold site of Zr, with 7 O at 1.88 to 2.33 Å."}, "primitive_cell_Å": ["5.1534 0.0000 -0.0098", "0.0000 5.2249 0.0000", "-0.8617 0.0000 5.2606"], "supercell_matrix": [[-1, -2, -1], [1, -2, 1], [-2, 1, 1]], "nearest_image_Å": 12.5}, "run_times": ["r²SCAN relaxation in VASP, with core levels and a triplet's single point, 3 runs (144 atoms): 763 to 1,118 s each on 16 vCPUs (AMD EPYC, Intel Xeon).", "r²SCAN relaxation of the perfect cell in VASP, with core levels and Bader charges (144 atoms): 405 s on 16 vCPUs (AMD EPYC).", "r²SCAN single point in VASP, and its Bader charges in critic2, 4 runs (144 atoms): 231 to 431 s each on 16 vCPUs (AMD EPYC).", "r²SCAN single points without a core hole and with each, in VASP, from a semilocal warm-up, 4 runs (144 atoms): 598 to 2,288 s each on 16 vCPUs (AMD EPYC, Intel Xeon).", "HSE06 single point without a core hole, in VASP, from a semilocal warm-up, 4 runs (144 atoms): 667 to 1,351 s each on 16 vCPUs (AMD EPYC, Intel Xeon).", "HSE06 single point with a core hole, in VASP, from a semilocal warm-up, 7 runs (144 atoms): 965 to 9,734 s each on 16 vCPUs (AMD EPYC, Intel Xeon).", "PBEsol single points without a core hole and with each, in VASP, from a semilocal warm-up, 4 runs (144 atoms): 289 to 1,135 s each on 16 vCPUs (AMD EPYC, Intel Xeon).", "PBEsol single point without a core hole, in VASP, from a semilocal warm-up (144 atoms): 140 s on 16 vCPUs (AMD EPYC)."]}